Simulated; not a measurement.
{"formula": "CsNaTcBr6", "space_group": "P-31c", "property": "magnetic ground state among collinear orders", "method": {"name": "r²SCAN+rVV10", "program": "dft", "known_error": "On insulators without a U in our tests, it told rightly whether a magnet has a net moment or is an antiferromagnet in 124 of 135, missed measured ordered moments by 0.4 μB on average, and gave an order to 9 of 22 that really have none. Its competing phases and elements may have used any of our builds. Put on one zero, their energies agreed within 0.13 meV per atom in nine of ten, but about one magnetic run in fifty ended in another state."}, "notes": ["The moments are spins alone, and a site's is that within a sphere whose radius is about 0.4 of its atom's shortest bond. That holds only a third to three quarters of a 4d or 5d ion's spin.", "Without a U, the gap in r²SCAN+rVV10 of a compound with moments on an open d shell can be several times too narrow.", "The nearest spins form triangles, whose three spins can't all be opposed. So a non-collinear order, which this search leaves out, may be lower."], "caution": "Some of these results are doubtful; see the notes after them.", "values": {"magnetic_order": "antiferromagnetic", "kind_of_order_is_decided_in_this_method": true, "net_moment_μB_per_formula_unit": 0.0, "site_moments_μB": {"Tc": [2.21, -2.21], "Br": [0.03, -0.03]}, "list_of_orders": [{"order": "the ground state's order (spins opposed in 2/3 of the Tc–Tc pairs at 7.09 Å and 1/3 at 8.83 Å)", "energy_meV_per_magnetic_atom": -2.8}, {"order": "spins opposed in 2/3 of the Tc–Tc pairs at 7.09 Å and half at 8.83 Å", "energy_meV_per_magnetic_atom": -2.7}, {"order": "spins opposed in 2/3 of the Tc–Tc pairs at 7.09 Å and 2/3 at 8.83 Å", "energy_meV_per_magnetic_atom": -2.7}, {"order": "spins opposed in none of the Tc–Tc pairs at 7.09 Å and all at 8.83 Å", "energy_meV_per_magnetic_atom": -0.3}, {"order": "parallel spins", "energy_meV_per_magnetic_atom": 0}]}, "structure": {"cell": {"a": 7.093, "c": 15.638}, "sites": [["Cs", "2b", 0, 0, 0], ["Na", "2c", "1/3", "2/3", 0.25], ["Tc", "2d", "2/3", "1/3", 0.25], ["Br", "12i", 0.0398, 0.3832, 0.6558]], "relaxed_in": "r²SCAN+rVV10", "starting_structure": "a calculated one from the Alexandria database"}, "ground_state": {"method": "r²SCAN+rVV10", "program": "dft", "energy_above_hull_meV_per_atom": 77}, "notes_on_the_results": {"notes": ["By their coarse meshes of k-points, the list's energies can be several meV off.", "Spins are opposed in 2/3 of the Tc–Tc pairs at 7.09 Å and in 1/3 at 8.83 Å. The spins form (100) layers 2.0 to 4.1 Å apart, two up and two down. With its spins parallel, the net moment is 3.00 μB per formula unit, which counts the spin outside the spheres too.", "This is the lowest state found from seven collinear starts. The list's distances and energies, per Tc, are from rougher runs with fewer k-points, on the structure relaxed from parallel spins. With the full k-points, and relaxed only where that promised a gain, this state lies 2.7 meV per Tc below parallel spins. Relaxing this order promised next to no gain, so its structure is the one to which the parallel start relaxed. The list leaves out further states, from −0.1 up."]}}